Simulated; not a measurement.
{"formula": "AlO(OH)", "space_group": "Pnma", "property": "relaxed structure and ground state", "method": {"name": "PBE+D3", "program": "dft", "in_general": "The crystal is relaxed with density functional theory in a plane-wave PAW code, using PBE+D3, with spin. That is PBE, a GGA functional, with the D3(BJ) correction for dispersion forces. DFT starts from a learned potential's guess (PET-MAD or PET-OMat) where that lies near the starting structure, and from the starting structure too where the guess goes far. A few collinear magnetic orders are tried wherever a moment survives, and the relaxation keeps the starting symmetry unless such an order lowers it. All this is at 0 K, for perfectly ordered crystals, without zero-point energy, spin–orbit coupling or a Hubbard U."}, "values": {"volume_Å3_per_atom": 7.4, "density_g_per_cm3": 3.37, "formation_energy_eV_per_atom": -2.348, "band_gap_eV": 5.83, "least_direct_gap_eV": 5.83, "magnetic_order": "none"}, "structure": {"cell": {"a": 9.451, "b": 2.854, "c": 4.389}, "sites": [["Al", "4c", 0.143, 0.25, 0.05], ["O", "4c", 0.3034, 0.25, 0.7983], ["O", "4c", 0.4449, 0.25, 0.3032], ["H", "4c", 0.4075, 0.25, 0.0866]], "relaxed_in": "PBE+D3", "starting_structure": "a measured one from the Crystallography Open Database", "before_relaxation": {"space_group": "Pnma", "cell": {"a": 9.425, "b": 2.845, "c": 4.401}, "sites": [["Al", "4c", 0.1446, 0.25, 0.0448], ["O", "4c", 0.3012, 0.25, 0.7877], ["O", "4c", 0.4465, 0.25, 0.303], ["H", "4c", 0.4124, 0.25, 0.0905]]}}, "measured": ["Measured at an unlisted temperature: a = 9.425 Å, b = 2.845 Å and c = 4.401 Å (Hill, Physics and Chemistry of Minerals, 1979; COD 9005758). The relaxed volume is 0.3% larger. In the measured cell, the relaxed fractional coordinates put every atom within 0.06 Å of its measured place."], "notes_on_the_results": {"notes": ["Relaxed AlO(OH): space group Pnma, 16 atoms in the primitive cell, 7.40 Å³ per atom, 3.37 g/cm³", "Neighbours: Al has 6 O at 1.87 to 1.98 Å [AlO₆ octahedron, angles 77 to 100°]. O1 has 1 H at 1.60 Å on another atom and 3 Al (2 at 1.87 and 1 at 1.88 Å). O2 has 1 H at 1.01 Å and 3 Al (2 at 1.97 and 1 at 1.98 Å). H has 1 O at 1.01 Å, and faces 1 O at 1.60 Å (O–H···O 163°). The shortest Al–Al distance is 2.85 Å.", "Formation energy: −2.348 eV per atom, from fcc Al (space group Fm-3m), O₂ molecules and H₂ molecules.", "Magnetism: no moments survive from a start with parallel spins.", "Band gap (PBE+D3): 5.83 eV, direct, at Γ."]}, "run_times": {"this_calculation": ["PBE+D3 single point, 2 runs (16 atoms): 4 s (80 k-points, spin-polarised) and 6 s (324 k-points) on 4 vCPUs (AMD EPYC).", "PBE+D3 relaxation (16 atoms, 80 k-points, 8 steps): 5 s on 4 vCPUs (AMD EPYC).", "PBE+D3 single point with band energies, 3 runs (16 atoms, 80 k-points): from 3 s (bands at 4 k-points) to 6 s (bands at 118 k-points) on 4 vCPUs (AMD EPYC), summing to 12 s.", "s-dftd3, D3 dispersion energies at several volumes (16 atoms): 1 s on 4 vCPUs (Intel Xeon).", "Together these used 1.9 vCPU-minutes."]}}